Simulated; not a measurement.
{"formula": "SrNi2In", "space_group": "R3m", "property": "orbital make-up of the electronic states", "method": {"name": "r²SCAN, with Löwdin's projections of the states", "program": "our DFT code", "known_error": "In our tests on 61 crystals, our DFT code and VASP agreed within 0.05 eV on a centre and 1 point on a share nine times in ten, but another choice of orbitals often changes a share by 10 to 60% of itself, and typically moves a centre by 0.1 eV, or by 0.3 for an early metal's d and 0.7 for a metal's p."}, "notes": ["Our DFT code projects the states on free atoms' orbitals, made orthogonal by Löwdin's method, and our own script averages over energy, so counts and shares are approximate.", "A shell's centre is the mean energy of the middle 80% of its filled states, over all its element's atoms, and its marks are the means around their 10% and 90% points. Its count includes its share of the bonds, so a formally empty shell has one too.", "Energies are from the Fermi level, and states are counted down to −12 eV, or −17 for In 5s and In 5p. A shell may have gaps between its marks, so its centre is a mean and needn't be a level. Weight in a distant band can pull a mark far out, and the centre too.", "Densities of states are of both spins, and are converged to about 5%, except beside narrow peaks and in dips. Those at the Fermi level are averaged over about 0.1 eV, so beside a steep edge they take in its tail.", "The rest of the states lies in shells that aren't named, such as most elements' outer s, or in no orbital, as between the atoms. Most metals' empty p shells aren't projected on, so their neighbours' counts and shares take in part of that weight.", "The empty d shell of Sr is projected on for the shares, and not for the counts.", "The d shell of Sr is wide enough to take in part of the neighbours' states, so its weight at the Fermi level can be too high.", "These states are calculated without spin–orbit coupling, which would split In 5p."], "caution": "The crystal's structure or ground state is in some doubt; see the notes after the results.", "values": {"filled_shells": {"Ni 3d": {"electrons_per_atom": 8.9, "centre_eV": -1.82, "lower_mark_eV": -3.0, "upper_mark_eV": -0.7}, "In 5s": {"electrons_per_atom": 1.5, "centre_eV": -5.56, "lower_mark_eV": -7.7, "upper_mark_eV": -1.7}, "In 5p": {"electrons_per_atom": 2.5, "centre_eV": -2.39, "lower_mark_eV": -5.0, "upper_mark_eV": -0.5}}, "states_at_the_fermi_level_per_eV_per_atom": 0.58, "mean_states_per_eV_per_atom_in_ranges_from_the_fermi_level": {"−1.5 to 0 eV": 1.35, "−0.3 to 0 eV": 0.37, "0 to 0.3 eV": 0.83, "0 to 1.5 eV": 0.65}, "shares_at_the_fermi_level_percent": {"Ni 3d": 60, "In 5p": 22, "Sr 4d": 9, "In 5s": 2, "the rest": 8}, "states_at_the_fermi_level_per_eV_per_atom_of_its_element": {"Sr 4d": 0.21, "Ni 3d": 0.69, "In 5s": 0.035, "In 5p": 0.49}}, "structure": {"cell": {"a": 4.106, "c": 17.9}, "sites": [["Sr", "3a", 0, 0, 0], ["Ni", "3a", 0, 0, 0.213], ["Ni", "3a", 0, 0, 0.5452], ["In", "3a", 0, 0, 0.8103]], "relaxed_in": "r²SCAN", "starting_structure": "a calculated one from the Alexandria database"}, "ground_state": {"method": "r²SCAN", "program": "our DFT code", "energy_above_hull_meV_per_atom": 133, "magnetic_order": "ferromagnetic", "kind_of_order_is_decided_in_this_method": false}, "notes_on_the_results": {"notes": ["Within 1.5 eV of the Fermi level the density of states, per eV and atom and averaged over about 0.1 eV, is highest (2.15) at −0.90 eV. Within 1.5 eV of the Fermi level it is lowest (0.36) at −0.20 eV.", "The remaining notes are on the crystal's structure and ground state.", "Another structure of this formula, one from OQMD in space group Pmma, lies 54 meV per atom below the crystal.", "The magnetic order is undecided, since the lowest states are too close to rank with confidence. DFT often gives a metal weak moments that the real one lacks, so this one's may not be real."]}, "run_times": {"this_property": ["Our DFT code, r²SCAN single point with density of states, 2 runs (4 atoms, 10×10×10 k-mesh, 19×19×19 k-mesh for the density of states, spin-polarised): 49 s to 1.7 min each on 16 vCPUs (Intel Xeon).", "Of these, the runs added for the analysis of the shells (methods run: r²SCAN) used 13 vCPU-minutes.", "Of these, the runs added for the analysis of the Fermi level (methods run: r²SCAN) used 27 vCPU-minutes.", "A calculation may also rest on runs that weren't added for it."]}}